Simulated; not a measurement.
{"formula": "BeGeAs2", "space_group": "I-42d", "property": "core-level binding energy in X-ray photoemission", "of": {"line": "Ge 3d5/2"}, "method": {"name": "HSE06 without the valence electrons' spin–orbit coupling, with a core electron taken out of one atom in a supercell of 64 atoms, and the valence electrons relaxed (ΔSCF)", "program": "dft", "known_error": "In our tests without moments, this calculation in HSE06 put 15 measured lines of elements past Ti too low by 0.4 to 2.8 eV, so only differences between one element's crystals should be set against measurements."}, "notes": ["The hole leaves the supercell charged. The DFT code adds 0.17 eV for its periodic images, with the electrons' permittivity of 11.1 to 11.2 that it gives in r²SCAN.", "Counted from the valence band's top, an energy tells as much of that top as of the atom's charge, and a spectrum that is counted from the Fermi level would lie higher.", "The energies are the calculation's own, with no measured line to set their scale. In the supercell, the DFT code's search for a lower state of the electrons was off. Satellites, vibrations and surfaces are left out."], "values": {"binding_energy_from_the_valence_band_top_eV": 29.33, "counted_from": "the valence band's top"}, "structure": {"cell": {"a": 5.4, "c": 10.849}, "sites": [["Be", "4a", 0, 0, 0], ["Ge", "4b", 0, 0, 0.5], ["As", "8d", 0.2217, 0.25, 0.125]], "relaxed_in": "r²SCAN", "starting_structure": "a calculated one from the Materials Project"}, "ground_state": {"method": "r²SCAN", "program": "dft", "energy_above_hull_meV_per_atom": 0, "magnetic_order": "none"}, "notes_on_the_results": {"notes": ["The same calculation in plain r²SCAN gives 30.35 eV. Part of that difference is the core's own, and alike in all of the element's crystals.", "The remaining notes are on the crystal's structure and ground state.", "At its size, the gap in r²SCAN is typically 20 to 40% too narrow, by our tests, and can be under half the real one."]}, "run_times": {"this_property": ["HSE06 single point (8 atoms, 72 k-points): 17 s on 16 vCPUs (AMD EPYC).", "r²SCAN DFPT permittivity and Born charges with their ground state (8 atoms, 200 k-points, 11×11×11 k-mesh for the density and further k-points of its own for the field's response): 62 s on 16 vCPUs (AMD EPYC).", "pydefect, image-charge correction: 2 s on 4 vCPUs (AMD EPYC).", "HSE06 ΔSCF core-level binding energy from a ground state and a spin-polarised core-hole run (64 atoms, 9 k-points): 36 min on 32 vCPUs (AMD EPYC).", "r²SCAN single point (8 atoms, 72 k-points): 8 s on 4 vCPUs (AMD EPYC).", "r²SCAN ΔSCF core-level binding energy from a ground state and a spin-polarised core-hole run (64 atoms, 9 k-points): 1.8 min on 16 vCPUs (AMD EPYC).", "Together these used 20 vCPU-hours."]}}